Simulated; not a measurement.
{"formula": "MnIrZn2", "space_group": "P4/mmm", "property": "altermagnetism and spin splitting", "method": {"name": "r²SCAN", "program": "dft", "known_error": "Its classing of a given order agreed with a second analysis for all 137 antiferromagnets in our tests, so it is as sure as the calculated order and structure."}, "notes": ["The values leave out spin–orbit coupling.", "The remaining notes are on the crystal's structure and ground state.", "r²SCAN can give a metal moments that are too large, or that the real one lacks, and can choose the wrong order."], "caution": "The crystal's structure or ground state is in some doubt; see the notes after the results.", "structure": {"cell": {"a": 3.811, "c": 3.798}, "sites": [["Mn", "1a", 0, 0, 0], ["Ir", "1c", 0.5, 0.5, 0], ["Zn", "2e", 0, 0.5, 0.5]], "relaxed_in": "r²SCAN", "starting_structure": "a calculated one from the Alexandria database"}, "values": {"is_altermagnet": false, "largest_spin_moment_within_a_sphere_μB": 3.8}, "ground_state": {"method": "r²SCAN", "program": "dft", "energy_above_hull_meV_per_atom": 33, "magnetic_order": "antiferromagnetic"}, "notes_on_the_results": {"notes": ["In the calculated order, spins are opposed in 1/3 of the Mn–Mn pairs at 3.81 Å and in 2/3 at 5.38 Å. The real crystal's pattern can be another.", "It isn't an altermagnet, since a translation takes one spin's atoms to the other's, which makes the two spins' bands the same at every k-point. None of the orders that were searched is one.", "The remaining notes are on the crystal's structure and ground state.", "The crystal lies 33 meV per atom above another structure of this formula, one built by analogy in space group Fm-3m.", "In its magnetic order, a distortion strains the crystal by up to 1.0%, which is averaged out in the structure that is given."]}}